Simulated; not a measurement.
{"formula": "BaF2", "space_group": "Pnma", "property": "lattice thermal conductivity", "of": {"temperature_K": 300}, "method": {"name": "the phonons' Boltzmann equation with three-phonon, four-phonon and isotope scattering, and wave-like tunnelling between branches, on forces from r²SCAN", "program": "The DFT code, phono3py 4.13 and FourPhonon 1.3, with our own scripts for the force constants", "known_error": "In our test of r²SCAN near 300 K on 7 crystals with such strongly damped phonons, it was typically a factor of 1.4 from the measured value, and mostly too low."}, "notes": ["The conductivity is a mean over directions, for the perfect lattice as it is at 0 K, whether or not that survives to this temperature.", "The force constants were fitted to the forces in 118 randomly displaced supercells, with Born charges found by perturbation theory with r²SCAN.", "The strongest bonds set the cubic forces' share, which says little of a loosely held atom.", "The carriers' medians are weighted by the heat that each mode carries, and that of the free path needn't be the product of the other two. These medians follow whichever modes still carry the heat, so more scattering can raise them.", "Branches are counted from the lowest at each wavevector.", "The phonons' mesh has 637 wavevectors, and a listed mode's share of the heat is that of all its equivalent wavevectors together. The modes nearest Γ also stand for the longer waves that the mesh misses, so their shares, and those of the lowest frequencies, depend on the mesh.", "Tunnelling between branches is in the conductivity, and is left out of the shares of the heat and of the medians.", "The grains' walls are taken to scatter every phonon. The values by axis within one grain have the bulk crystal's tunnelling.", "Wavevectors q are in the reciprocal axes of the conventional cell.", "The remaining notes are on the crystal's structure and ground state.", "A real form can lie above another if it is made at high pressure or temperature. DFT can also misrank two forms, as r²SCAN puts rutile above anatase, and hcp Co above bcc.", "The gap of a halide in r²SCAN is typically 25 to 35% too narrow, by our tests."], "caution": "Some of these results are doubtful; see the notes after them.", "values": {"conductivity_W_per_m_K": 1.6, "conductivity_by_axis_W_per_m_K": {"a": 1.7, "b": 1.6, "c": 1.5}, "isotopically_pure_conductivity_W_per_m_K": 1.6, "conductivity_in_100_nm_grains_W_per_m_K": 1.3, "conductivity_by_axis_within_one_100_nm_grain_W_per_m_K": {"a": 1.4, "b": 1.4, "c": 1.2}, "frequency_below_which_heat_is_carried_in_100_nm_grains_cm-1": {"50%": 54, "90%": 175}, "percent_of_heat_by_the_lowest_three_branches_in_100_nm_grains": 56, "lattice_thermal_diffusivity_mm2_per_s": 0.72, "isochoric_heat_capacity_MJ_per_m3_K": 2.16, "heat_carriers": {"median_free_path_nm": 7.7, "median_speed_km_per_s": 1.9, "median_lifetime_ps": 3.7, "percent_of_heat_capacity_that_carries_half_the_heat": 1.6}, "frequency_below_which_heat_is_carried_cm-1": {"50%": 46, "90%": 138}, "percent_of_heat_by_frequency_cm-1": {"0 to 25": 18, "25 to 50": 36, "50 to 75": 20, "75 to 100": 10, "100 to 125": 5, "125 to 150": 2, "150 to 175": 1, "175 to 200": 1, "200 to 225": 2, "225 to 250": 2, "over 250": 3}, "percent_of_heat_by_branch": {"1": 16, "2": 27, "3": 20, "4": 8, "5": 4, "6": 3, "7 to 36": 22}, "modes_that_carry_the_most_heat": [{"branch": 3, "at": "q = (0, 0, 1/7)", "equivalent_wavevectors": 2, "frequency_cm-1": 27, "speed_km_per_s": 4.4, "lifetime_ps": 26, "percent_of_heat": 3.9}, {"branch": 2, "at": "q = (1/7, 1/13, 0)", "equivalent_wavevectors": 4, "frequency_cm-1": 20, "speed_km_per_s": 2.1, "lifetime_ps": 57, "percent_of_heat": 3.7}, {"branch": 3, "at": "q = (1/7, 0, 0)", "equivalent_wavevectors": 2, "frequency_cm-1": 28, "speed_km_per_s": 3.9, "lifetime_ps": 18, "percent_of_heat": 2.7}, {"branch": 2, "at": "q = (0, 1/13, 1/7)", "equivalent_wavevectors": 4, "frequency_cm-1": 19, "speed_km_per_s": 2.1, "lifetime_ps": 37, "percent_of_heat": 2.4}, {"branch": 3, "at": "q = (1/7, 0, 1/7)", "equivalent_wavevectors": 4, "frequency_cm-1": 39, "speed_km_per_s": 4.1, "lifetime_ps": 9.3, "percent_of_heat": 2.4}, {"branch": 2, "at": "q = (1/7, 0, 1/7)", "equivalent_wavevectors": 4, "frequency_cm-1": 20, "speed_km_per_s": 2.2, "lifetime_ps": 31, "percent_of_heat": 2.2}, {"branch": 3, "at": "q = (0, 1/13, 0)", "equivalent_wavevectors": 2, "frequency_cm-1": 25, "speed_km_per_s": 3.9, "lifetime_ps": 15, "percent_of_heat": 1.9}, {"branch": 2, "at": "q = (1/7, 1/13, 1/7)", "equivalent_wavevectors": 8, "frequency_cm-1": 24, "speed_km_per_s": 2.1, "lifetime_ps": 13, "percent_of_heat": 1.6}], "heat_capacity_weighted_anharmonic_linewidth_percent_of_frequency": 5.3, "cubic_forces_at_classical_thermal_displacements_percent_of_harmonic": 22, "four_phonon_percent_of_heat_carrying_phonons_scattering": 14, "tunnelling_percent_of_conductivity": 16}, "measured": ["Measured on BaF2 (fluorite, Fm-3m): thermal conductivity 12 W/(m K) (300 K).", "Measured on BaF2 (Fm-3m): thermal conductivity 11.7 W/(m K).", "Measured on BaF2 (cubic, Fm-3m): thermal conductivity 11.7 W/(m K) (286 K).", "Measured on BaF2 (Fm-3m): thermal conductivity 12 W/(m K).", "Measured on BaF2 (Fm-3m): thermal conductivity 0.109 W/(cm K) (single crystal, 305 K)."], "structure": {"cell": {"a": 6.692, "b": 4.042, "c": 7.929}, "sites": [["Ba", "4c", 0.2492, 0.25, 0.1161], ["F", "4c", 0.3578, 0.25, 0.4308], ["F", "4c", 0.4699, 0.25, 0.8305]], "relaxed_in": "r²SCAN", "starting_structure": "a calculated one from the Materials Project"}, "ground_state": {"method": "r²SCAN", "program": "dft", "energy_above_hull_meV_per_atom": 20, "magnetic_order": "none"}, "notes_on_the_results": {"notes": ["The conductivity would be 15% higher without four-phonon scattering, and 1% lower in the relaxation-time approximation.", "Our own correction for the longest sound waves, which phono3py's mesh samples poorly, gives 10% of the conductivity.", "Tunnelling isn't calculated again for the mean values without four-phonon scattering, with one isotope of each element and in grains, but is held at 0.25 W/(m K).", "By the fitted force constants, the lowest optical mode at Γ is 43 cm⁻¹, moving the atoms mostly along b, with 87% of its kinetic energy on Ba and 13% on F; and the lowest mode of the waves that double the cell, at q = (0, 0, 1/2), is 28 cm⁻¹, moving the atoms mostly along b, with 82% of its kinetic energy on Ba and 18% on F. Under 40 cm⁻¹ the fit can be off by tens of cm⁻¹, and can hide a weak instability.", "At 300 K its phonons are strongly damped. Heat then also shifts their frequencies, which is left out, and can change the value by a third or more.", "A separate calculation of its harmonic spectrum, by frozen waves, found no imaginary mode at its own wavevectors.", "The remaining notes are on the crystal's structure and ground state.", "The crystal lies 20 meV per atom above another structure of this formula, a measured one (COD 9009004) in space group Fm-3m."]}, "run_times": {"this_property": ["Drawing of randomly displaced supercells: 3 s on 4 vCPUs (AMD EPYC).", "r²SCAN single point, 48 runs: from 13 s (48 atoms, 4 k-points) to 25 s (36 atoms, 2×2×2 k-mesh) on 4 vCPUs (AMD EPYC), summing to 16 min.", "r²SCAN single point, 74 runs: from 7 s (48 atoms, 2×2×2 k-mesh) to 60 s (60 atoms, 2×2×2 k-mesh) on 16 vCPUs (AMD EPYC), summing to 15 min.", "r²SCAN DFPT permittivity and Born charges with their ground state (12 atoms, 54 k-points, further k-points of its own for the field's response): 8 s on 16 vCPUs (AMD EPYC).", "phono3py and FourPhonon, phonon Boltzmann transport with three-phonon scattering and randomly sampled four-phonon processes, after a fit of force constants to given forces (12 atoms, 637 three-phonon q-points): 2.7 min on 16 vCPUs (AMD EPYC).", "Together these used 5.7 vCPU-hours."]}}